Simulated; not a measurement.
{"formula": "YCrSi2", "space_group": "Cmcm", "property": "altermagnetism and spin splitting", "method": {"name": "r²SCAN", "program": "dft", "known_error": "Its classing of a given order agreed with a second analysis for all 137 antiferromagnets in our tests, so it is as sure as the calculated order and structure."}, "notes": ["In the calculated order, spins are opposed in all of the Cr–Cr pairs at 2.85 Å and in none at 4.01 Å. The real crystal's pattern can be another.", "The remaining notes are on the crystal's structure and ground state.", "r²SCAN puts the magnetic metals Cr, Fe and Co too low in energy beside many of their compounds, so one that has been made can seem unstable, most of all where that element is among its competing phases.", "r²SCAN can give a metal moments that are too large, or that the real one lacks, and can choose the wrong order."], "caution": "The crystal's structure or ground state is in some doubt; see the notes after the results.", "values": {"is_altermagnet": false, "largest_spin_moment_within_a_sphere_μB": 2.88}, "structure": {"cell": {"a": 4.013, "b": 17.446, "c": 4.049}, "sites": [["Y", "4c", 0, 0.0984, 0.25], ["Cr", "4c", 0, 0.7491, 0.25], ["Si", "4c", 0, 0.3322, 0.25], ["Si", "4c", 0, 0.4673, 0.25]], "relaxed_in": "r²SCAN", "starting_structure": "a guess, made by putting other elements into a known structure and scaling its cell"}, "ground_state": {"method": "r²SCAN", "program": "dft", "energy_above_hull_meV_per_atom": 27, "magnetic_order": "antiferromagnetic"}, "notes_on_the_results": {"notes": ["It isn't an altermagnet, since a translation takes one spin's atoms to the other's, which makes the two spins' bands the same at every k-point. None of the orders that were searched is one.", "The remaining notes are on the crystal's structure and ground state.", "The crystal's relaxation moved far from the starting structure."]}}